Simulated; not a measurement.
{"formula": "Ca2Ge3O8", "space_group": "C2/m", "property": "Seebeck coefficient against doping and temperature", "of": {"carriers": "holes"}, "method": {"name": "Boltzmann equation at a constant relaxation time, on r²SCAN's bands with spin–orbit coupling", "program": "The DFT code and BoltzTraP2 26.3.1"}, "notes": ["BoltzTraP2 interpolated the bands from 334 k-points that symmetry leaves distinct, and misses further points near the edges by about 1 meV.", "Each mass is that of one parabolic band with as many holes and the same conductivity or Seebeck coefficient.", "The values without an axis are for grains of all orientations side by side. In so low a symmetry the axes are the conductivity's principal ones, which are found anew at each doping and temperature.", "While one sign of carrier conducts, the coefficient depends on how the relaxation time changes with energy, and not on its length. The second set of values has scattering in proportion to the density of states, which in doped crystals missed measurements by more, nearly always falling short, and sometimes had the wrong sign.", "Doping only moves the Fermi level in the static crystal's bands, which is crude at 10²¹ per cm³. Phonon drag and polarons are left out, and whether the crystal can be so doped or so heated isn't calculated.", "The remaining notes are on the crystal's structure and ground state.", "The gap in r²SCAN is typically 20 to 30% too narrow, by our tests."], "caution": "Some of these results are doubtful; see the notes after them.", "structure": {"cell": {"a": 11.143, "b": 5.88, "c": 4.92, "beta": 110.17}, "sites": [["Ca", "4i", 0.2771, 0, 0.8354], ["Ge", "2a", 0, 0, 0], ["Ge", "4h", 0, 0.2642, 0.5], ["O", "4i", 0.0972, 0, 0.4031], ["O", "4i", 0.3948, 0, 0.5387], ["O", "8j", 0.0983, 0.2205, 0.8899]], "relaxed_in": "r²SCAN", "starting_structure": "a calculated one from the Open Quantum Materials Database"}, "values": {"net_doping_per_cm3": [1e+18, 1e+19, 1e+20, 1e+21], "seebeck_coefficient_microvolt_per_K": {"300 K": [782, 584, 386, 192], "600 K": [827, 628, 430, 230], "900 K": [850, 652, 453, 254]}, "seebeck_coefficient_with_scattering_by_density_of_states_microvolt_per_K": {"300 K": [717, 520, 326, 165], "600 K": [825, 626, 429, 237], "900 K": [854, 656, 457, 259]}, "seebeck_coefficient_by_axis_microvolt_per_K": {"best conducting": {"300 K": [786, 588, 390, 195], "600 K": [826, 627, 429, 228], "900 K": [845, 647, 448, 247]}, "second": {"300 K": [780, 582, 385, 196], "600 K": [838, 640, 441, 242], "900 K": [862, 664, 465, 266]}, "third": {"300 K": [762, 564, 365, 160], "600 K": [799, 601, 402, 201], "900 K": [851, 653, 455, 260]}}, "conductivity_over_relaxation_time_1e18_per_ohm_m_s": {"300 K": [0.0067, 0.067, 0.67, 6.2], "600 K": [0.005, 0.05, 0.49, 4.7], "900 K": [0.004, 0.04, 0.4, 3.8]}, "conductivity_over_relaxation_time_by_axis_1e18_per_ohm_m_s": {"best conducting": {"300 K": [0.013, 0.13, 1.3, 12], "600 K": [0.0096, 0.096, 0.96, 9.2], "900 K": [0.0077, 0.077, 0.76, 7.3]}, "second": {"300 K": [0.0052, 0.052, 0.51, 4.7], "600 K": [0.004, 0.04, 0.4, 3.9], "900 K": [0.0034, 0.034, 0.34, 3.3]}, "third": {"300 K": [0.002, 0.02, 0.2, 1.8], "600 K": [0.0012, 0.012, 0.12, 1.1], "900 K": [0.0009, 0.009, 0.09, 0.84]}}, "fermi_level_below_the_valence_band_top_eV": {"300 K": [-0.17, -0.11, -0.05, 0.02], "600 K": [-0.4, -0.28, -0.16, -0.03], "900 K": [-0.64, -0.46, -0.28, -0.09]}, "conductivity_mass_in_electron_masses": {"300 K": [4.2, 4.2, 4.2, 4.6], "600 K": [5.7, 5.7, 5.7, 6.0], "900 K": [7.0, 7.0, 7.1, 7.3]}, "seebeck_mass_in_electron_masses": {"300 K": [9.4, 9.4, 9.3, 8.9], "600 K": [6.6, 6.6, 6.6, 6.2], "900 K": [5.3, 5.3, 5.3, 5.0]}, "highest_power_factor_over_relaxation_time_1e10_W_per_m_K2_s": {"300 K": 23, "600 K": 25, "900 K": 25}, "doping_at_that_power_factor_per_cm3": {"300 K": 1e+21, "600 K": 1e+21, "900 K": 1e+21}, "seebeck_coefficient_at_that_power_factor_microvolt_per_K": {"300 K": 192, "600 K": 230, "900 K": 254}, "gap_of_these_bands_eV": 3.89}, "ground_state": {"method": "r²SCAN", "program": "dft", "energy_above_hull_meV_per_atom": 18, "magnetic_order": "none"}, "notes_on_the_results": {"notes": ["The bands have a gap of 3.89 eV, against a gap of 3.89 eV without spin–orbit coupling.", "Within 0.3 eV of their top, the valence bands have maxima at the zone-boundary point k = (1, 0, −0.5) (one valley), at a point near k = (0.08, 0.5, 0.25) (2 valleys, 0.02 eV lower) and at a point near k = (0.99, 0.26, −0.5) (2 valleys, 0.18 eV lower). Here k is in the reciprocal axes of the conventional cell. Valleys with a barrier of under 15 meV between them count as one.", "The highest power factor is sought among the dopings of 10¹⁷ to 10²¹ per cm³ that give the coefficient the carriers' own sign, and leave the Fermi level within 0.5 eV of the gap. At 300, 600 and 900 K it is still rising at one of those limits."], "on_the_method": {"known_error": "In our only tests with gaps over 1 eV in r²SCAN, on three oxides and TiCoSb, whose gaps reach 2.2 eV, it fell short of all 14 measured coefficients, typically by a third."}}, "run_times": {"this_property": ["r²SCAN+SOC single point with band energies (13 atoms, 60 k-points, bands at 78 k-points): 11 s on 16 vCPUs (AMD EPYC).", "r²SCAN+SOC single point with band energies, 2 runs (13 atoms, 60 k-points): 3 s (bands at 47 k-points) and 4 s (bands at 249 k-points) on one H100 GPU.", "BoltzTraP2, band interpolation and Boltzmann transport (13 atoms, 11 bands, 334 irreducible k-points): 7 s on 4 vCPUs (AMD EPYC).", "BoltzTraP2, band interpolation and search for valleys (13 atoms, 11 bands, 334 irreducible k-points): 4 s on 4 vCPUs (Intel Xeon).", "Together these used 3.7 vCPU-minutes and 7 s of an H100."]}}